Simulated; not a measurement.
{"formula": "BiCuP2Se6", "space_group": "R-3", "property": "relaxed structure and formation energy", "method": {"name": "r²SCAN+rVV10", "program": "dft", "known_error": "On layered crystals in our tests, it missed measured formation enthalpies by 0.08 eV per atom and volumes by 1.9% on average. Its competing phases and elements may have used any of our builds. Put on one zero, their energies agreed within 0.13 meV per atom in nine of ten, but about one magnetic run in fifty ended in another state."}, "notes": ["The values with spin–orbit coupling rest on a further run, with no atom moved. All the others leave it out. In our tests on four compounds of Pb, formation energies lay 0.12 eV per atom below measured enthalpies on average without the coupling, and 0.03 below with it.", "The hull is built from a list of measured and predicted phases of these elements, in the same method. Most of those were relaxed by a learned potential and then loosely by DFT, which in a few left the potential's cell as it was.", "In our tests the cohesive energies of 22 transition metals missed by 0.4 eV per atom on average, and a compound carries its elements' errors in proportion.", "Without spin–orbit coupling, which lowers free atoms of Tl, Pb, Bi and Po, the cohesive energy is too high.", "A label such as Bi1 counts that element's sites, in the structure's order.", "r²SCAN+rVV10 puts Cu's and Ag's filled d levels too high, so such a compound's gap is typically 0.6 to 1.1 eV too narrow, and can close.", "With spin–orbit coupling a gap in r²SCAN+rVV10 is usually too narrow, so it needn't be nearer the real one than the gap without."], "caution": "Some of these results are doubtful; see the notes after them.", "values": {"formation_energy_eV_per_atom": -0.222, "energy_above_hull_meV_per_atom": 6, "cohesive_energy_eV_per_atom": 3.22, "band_gap_eV": 1.24, "gap_is_direct": false, "least_direct_gap_eV": 1.33, "density_g_per_cm3": 5.33, "volume_Å3_per_atom": 25.19, "magnetic_order": "none", "formation_energy_with_spin_orbit_eV_per_atom": -0.195, "band_gap_with_spin_orbit_eV": 1.02, "least_direct_gap_with_spin_orbit_eV": 1.09, "dimensions_of_bonding": 2, "is_polar": false, "nearest_neighbours_Å": {"P–Se": 2.18, "Cu–Se": 2.35, "Bi–Se": 2.9}, "neighbours": {"Bi1 and Bi2": "6 Se at 2.90 to 3.01 Å [BiSe₆ octahedron, angles 77 to 97°]", "Cu1 and Cu2": "3 Se at 2.35 to 2.36 Å [CuSe₃, with angles of 116°]", "P1 and P4": "3 Se at 2.22 Å and 1 P at 2.27 Å", "P2 and P3": "3 Se at 2.18 Å and 1 P at 2.27 Å", "Se1 and Se3": "1 P at 2.22 Å, 1 Cu at 2.35 to 2.36 Å (P–Se–Cu 112°) and 1 Bi at 3.01 Å", "Se2 and Se4": "1 P at 2.18 Å and 1 Bi at 2.90 Å (P–Se–Bi 99°)"}, "lowest_mixture_of_other_formulas": [{"formula": "Bi4(P2Se6)3", "space_group": "P2_1/c", "share_of_atoms": 0.7, "formation_energy_eV_per_atom": -0.247, "structure_is_from": "the Materials Project"}, {"formula": "Cu3PSe4", "space_group": "Pmn2_1", "share_of_atoms": 0.267, "formation_energy_eV_per_atom": -0.195, "structure_is_from": "the Materials Project"}, {"formula": "PSe", "space_group": "P2_1/c", "share_of_atoms": 0.033, "formation_energy_eV_per_atom": -0.082, "structure_is_from": "the Materials Project"}], "energy_above_that_mixture_meV_per_atom": 6}, "measured": ["The calculation began from the structure of COD 4327329 (Gave et al., Inorganic Chemistry, 2005, doi:10.1021/ic050357+).", "Measured on CuBi(PSe3)2 (P-31c): band gap 1.2 eV (powder, 295 K, diffuse reflectance).", "Measured: volume 24.65 Å³/atom (293 K, diffraction)."], "structure": {"cell": {"a": 6.566, "c": 80.957}, "sites": [["Bi", "6c", 0, 0, 0.0454], ["Bi", "6c", 0, 0, 0.2047], ["Cu", "6c", 0, 0, 0.3585], ["Cu", "6c", 0, 0, 0.4423], ["P", "6c", 0, 0, 0.1117], ["P", "6c", 0, 0, 0.1397], ["P", "6c", 0, 0, 0.2769], ["P", "6c", 0, 0, 0.3049], ["Se", "18f", 0.0198, 0.3405, 0.7695], ["Se", "18f", 0.0088, 0.3833, 0.1864], ["Se", "18f", 0.0156, 0.3278, 0.6861], ["Se", "18f", 0.0119, 0.6233, 0.0634]], "relaxed_in": "r²SCAN+rVV10", "before_relaxation": {"source": "a measured one from the Crystallography Open Database", "space_group": "R-3", "cell": {"a": 6.559, "c": 79.385}, "sites": [["Bi", "6c", 0, 0, 0.0444], ["Bi", "6c", 0, 0, 0.2079], ["Cu", "6c", 0, 0, 0.3631], ["Cu", "6c", 0, 0, 0.457], ["P", "6c", 0, 0, 0.1108], ["P", "6c", 0, 0, 0.1391], ["P", "6c", 0, 0, 0.277], ["P", "6c", 0, 0, 0.3052], ["Se", "18f", 0.003, 0.3604, 0.7695], ["Se", "18f", 0.0037, 0.3682, 0.1863], ["Se", "18f", 0.007, 0.3234, 0.686], ["Se", "18f", 0.0123, 0.6256, 0.0636]]}}, "notes_on_the_results": {"notes": ["DFT reaches this structure both by itself and after a learned potential has taken the relaxation's first steps. No distortion of lower symmetry was looked for, except any that an order of spins or orbitals brings, so the crystal may be unstable against one.", "The crystal's relaxation moved far from the starting structure.", "Through its 6 Se, each Bi shares corners with 3 Cu and 6 P. Through its 3 Se, each Cu shares corners with 3 Bi and 3 P. Through their 3 Se, P1 and P4 each share corners with 3 Bi and 3 Cu. Through their 3 Se, P2 and P3 each share corners with 3 Bi.", "The strongest bonds, judged by their lengths, form layers, and the shortest contact between those is Se–Se at 3.75 Å.", "The formation energy is relative to rhombohedral Bi, fcc Cu, black P (measured enthalpies usually start from red P or else from white P, which lies higher) and trigonal Se.", "No moments survive from a start with parallel spins.", "The band gap is indirect, from a point near k = (0.2, 0.06, 0.88) to Γ. At their nearest, the two edges' k-points lie 0.27 Å⁻¹ apart. The least direct gap lies at Γ. Here k is in the reciprocal axes of the conventional cell.", "Its band edges weren't searched for again with spin–orbit coupling, so its gap with that may be too wide."]}, "run_times": {"relaxation_and_ground_state": ["The learned potential PET-MAD, first guess at the structure, which DFT may not use (40 atoms): 16 s on 4 vCPUs (AMD EPYC).", "r²SCAN+rVV10 single point (40 atoms, 16 k-points, spin-polarised): 19 s on 16 vCPUs (Intel Xeon).", "r²SCAN+rVV10 single point, 2 runs (40 atoms, 16 k-points): 20 s and 87 s (spin-polarised) on 4 vCPUs.", "r²SCAN+rVV10 relaxation (40 atoms, 25 k-points, 10 steps): 39 s on 16 vCPUs (AMD EPYC).", "r²SCAN+rVV10 relaxation, 2 runs (40 atoms): 4 s (49 k-points, 2 steps) and 6 s (16 k-points, 8 steps) on one H100 GPU.", "r²SCAN+rVV10 single point with band energies, 2 runs (40 atoms, 16 k-points): 53 s (bands at 19 k-points) and 62 s (bands at 15 k-points) on 4 vCPUs (Intel Xeon 6975P-C).", "r²SCAN+rVV10 single point with band energies (40 atoms, 16 k-points, bands at 18 k-points): 29 s on 16 vCPUs (AMD EPYC).", "r²SCAN+rVV10+SOC single point with band energies (40 atoms, 16 k-points, bands at 8 k-points): 54 s on 16 vCPUs (AMD EPYC).", "Together these used 53 vCPU-minutes and 10 s of an H100."]}}